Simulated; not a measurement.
{"formula": "MoMnGe", "space_group": "I4/mmm", "property": "plasma frequency and Fermi velocity", "method": {"name": "r²SCAN", "program": "The DFT code and BoltzTraP2 26.3.1", "known_error": "In our tests on 28 metals, its plasma frequencies missed the measured ones by 13% in the median and were mostly too high, most of all in the magnets Fe and FeSn, at 1.7 and 2.6 times the measured."}, "notes": ["BoltzTraP2 interpolated the bands from 300 irreducible k-points. The sums over the Fermi surface are at 300 K, without spin–orbit coupling. The plasma frequency is Drude's, unscreened. All electrons are taken to have one mean free path λ, which isn't calculated. Correlations that make electrons heavier are left out.", "These are the figures of the magnetic order that is given, and can change much with that order.", "The remaining notes are on the crystal's structure and ground state.", "r²SCAN can give a metal moments that are too large, or that the real one lacks, and can choose the wrong order.", "r²SCAN's large moments on Mn made several metals' volumes over 5% too large in our tests."], "structure": {"cell": {"a": 3.664, "c": 13.093}, "sites": [["Mo", "4e", 0, 0, 0.1622], ["Mn", "4c", 0, 0.5, 0], ["Ge", "4e", 0, 0, 0.3608]], "relaxed_in": "r²SCAN", "starting_structure": "a calculated one from the Alexandria database"}, "values": {"plasma_frequency_eV": 2.65, "rms_fermi_velocity_1e5_m_per_s": 2.95, "resistivity_times_mean_free_path_1e-16_ohm_m2": 22.6, "lowest_plasma_frequency_eV": 1.36, "highest_plasma_frequency_eV": 3.1, "resistivity_times_mean_free_path_along_best_axis_1e-16_ohm_m2": 16.8, "resistivity_times_mean_free_path_along_worst_axis_1e-16_ohm_m2": 72.9}, "ground_state": {"method": "r²SCAN", "program": "dft", "energy_above_hull_meV_per_atom": 112, "magnetic_order": "antiferromagnetic"}, "notes_on_the_results": {"notes": ["The plasma frequency is 3.10 eV in the ab plane and 1.36 along c, with a root mean square of 2.65. On their own k-mesh, these sums have 0.45 states per eV and atom at the Fermi level.", "The resistivity times λ is 16.8 × 10⁻¹⁶ Ω m² in the ab plane and 72.9 along c, with a harmonic mean of 22.6."]}, "run_times": {"this_property": ["r²SCAN single point with band energies, 5 runs (12 atoms, 484 k-points, spin-polarised): from 17 s (bands at 300 k-points) to 51 s (bands at 320 k-points) on 16 vCPUs, summing to 2.3 min.", "BoltzTraP2, band interpolation and Boltzmann transport, 3 runs (12 atoms, 20 bands): from 7 s (57 irreducible k-points) to 8 s (300 irreducible k-points) on 4 vCPUs (AMD EPYC), summing to 23 s.", "Together these used 39 vCPU-minutes."]}}